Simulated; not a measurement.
{"fragment": "BH3", "formula": "BH3", "face": "Pt(111)", "about": "Part of a network of reactions for the thermal atomic layer deposition of Pt on itself. The slab was cut from the crystal at rev-vdW-DF2's lattice (a = 3.954 Å), and is 6.8 Å thick, with its lowest 50% of atoms held. In rev-vdW-DF2's tests of this slab with Cl, CO and an adatom, a finer k-mesh than the energies' moved an energy of adsorption by up to 0.02 eV (1.5%), a wider cell (where the site was the same) by 0.03 eV (1.7%), and more held layers by 0.04 eV (2.7%), where the percentages are of those energies' mean size.", "method": "Plane-wave PAW DFT. rev-vdW-DF2 made the structures and vibrations, from starts that learned potentials proposed, and r²SCAN+rVV10, optB88-vdW and RPBE are single points on those structures. optB88-vdW is close kin to rev-vdW-DF2, so their agreement shows little, and RPBE has no dispersion, so it binds large fragments too weakly. A star marks what is adsorbed. Each fragment is alone in its cell on a clean face, where a film that grows is crowded and rough. Energies are electronic, with no zero-point energy unless they say so. The slab is Pt76, with its lowest 38 atoms held, in a cell of 1.29 nm² by 22.5 Å, with a dipole correction. Its k-mesh is 2×2 shifted for structures and 3×3 shifted for energies, which are extrapolated from a Gaussian smearing of 0.2 eV. Each energy had a search for lower electronic states. rev-vdW-DF2's also tested for a magnet, and the other methods have spin only where it found one. Free molecules and solids were relaxed in rev-vdW-DF2 too, in cells and meshes of their own, and each method has one cutoff for them and the slab. Atoms count as bonded within 1.22 times the sum of their covalent radii plus 0.1 Å, and hollows of different stacking aren't told apart. Wavenumbers are with the slab held still, so by the reduced mass the stretch of a bond to one of its atoms is too low, by up to about half where that atom is much the lighter.", "search": "The learned potential PET-MAD relaxed 32 starts, which were made by docking it at random sites. It then tried 16 changes to the lowest. Another learned potential relaxed 96 more starts. DFT relaxed 2 of the proposed structures.", "known_errors": ["Against 9 binding energies of H, O and small molecules on Ru, Rh and Ir, derived from measurements, the mean absolute error was 0.33 eV (29% of the mean size) in rev-vdW-DF2, 0.49 (43%) in r²SCAN+rVV10, 0.33 (29%) in optB88-vdW and 0.29 (25%) in RPBE. In rev-vdW-DF2, all of them were too strong. RPBE's error is mostly that of NH₃ and two alkanes, which it binds too weakly or not at all. In rev-vdW-DF2, 7 differences between them of over 0.2 eV (0.61 on average) were 25% off, and 100% had the right sign. So rev-vdW-DF2 missed our pass mark (0.2 eV and 25%, with differences under 50% off and 85% right in sign). Trends between faces are barely tested. No measured case had a halogen, a precursor or a large ligand, or was on Mo or a compound.", "A random 75 early fragments were searched again, about three times as hard and from another seed. In rev-vdW-DF2 that found a state over 0.1 eV lower (3% of a mean formation energy) in 6 of them, by at most 0.8 eV. The larger ones among them had had about 50 to 65 starts on PET-MAD, where later ones have 112."], "first_starts_that_became_something_else_on_PET-MAD": {"BH* + 2 H*": 12}, "adsorption_energy_eV": {"reaction": "BH3(g) → BH3*", "rev-vdW-DF2": -2.38, "r²SCAN+rVV10": -2.82, "optB88-vdW": -2.08, "RPBE": -1.69, "range": "1.13 eV, 50% of their mean size (0.74 eV without RPBE)", "signs": "agree"}, "desorption": {"about": "Whole, by detailed balance with an ideal gas, assuming that every collision sticks with no barrier, on 15 sites a nm². It may react sooner. The adsorbate's atoms vibrate harmonically on a rigid slab, with imaginary modes and those under 50 cm⁻¹ raised to that, which understates the entropy of what is loosely bound.", "°C": [200, 300, 400], "rev-vdW-DF2_zero_point_change_on_adsorbing_eV": -0.02, "free_energy_of_adsorption_at_10_Pa_eV": {"rev-vdW-DF2": [-1.26, -1.01, -0.77], "r²SCAN+rVV10": [-1.7, -1.46, -1.21], "optB88-vdW": [-0.96, -0.71, -0.47], "RPBE": [-0.57, -0.32, -0.07]}, "log10_rate_constant_per_s": {"rev-vdW-DF2": [-9.1, -4.6, -1.5], "r²SCAN+rVV10": [-13.8, -8.5, -4.8], "optB88-vdW": [-5.9, -2.0, 0.8], "RPBE": [-1.7, 1.5, 3.7], "range": [12.1, 10.0, 8.5], "range_without_RPBE": [7.9, 6.5, 5.6]}}, "in_rev-vdW-DF2": {"bonded": "B to 3 Pt; H to 1 Pt (×3)", "bonds_to_the_slab_Å": {"B1–Pt(s)": [2.13, 2.13, 2.13], "H2–Pt(s)": [1.79], "H3–Pt(s)": [1.79], "H4–Pt(s)": [1.79]}, "own_bonds_Å": {"B1–H2": 1.34, "B1–H3": 1.34, "B1–H4": 1.34}, "bader_charge_e": 0.18, "bader_charges_e": {"B1": 1.03, "H2": -0.29, "H3": -0.29, "H4": -0.28}, "work_function_eV": {"clean": 5.95, "with_it": 5.68}, "d_band_centre_of_the_bonded_atoms_when_clean_eV": -2.18, "largest_move_of_a_slab_atom_Å": 0.16, "wavenumbers_cm-1": "410 411 419 558 562 567 790 797 1171 1723 1773 1781", "poses_and_their_eV_above_it_on_the_structures_mesh": [["B to 3 Pt; H to 1 Pt (×3)", 0.0], ["B to 3 Pt; H to 1 Pt (×3)", 0.17]], "structure_Å": "B1 0.00 0.00 1.29; H2 1.23 0.14 1.79; H3 -0.74 1.00 1.79; H4 -0.49 -1.15 1.78; Pt(s) -0.69 -1.60 0.07; Pt(s) -1.04 1.40 0.07; Pt(s) 1.73 0.20 0.07"}, "run_times": ["a search for a fragment's poses with the learned potential PET-MAD (80 atoms): 142 s on 16 vCPUs (AMD EPYC).", "relaxations with a learned potential, and not DFT (80 atoms): 13 s on one shared H100.", "rev-vdW-DF2 relaxation of a slab, 3 runs (76 to 80 atoms): 85 to 251 s each on 16 vCPUs (Intel Xeon).", "rev-vdW-DF2 single point on a slab, with a search for lower electronic states, 3 runs (76 to 80 atoms): 46 to 1,750 s each on 16 vCPUs (AMD EPYC, Intel Xeon).", "r²SCAN+rVV10 single point on a slab, with a search for lower electronic states, 2 runs (76 to 80 atoms): 208 to 538 s each on 16 vCPUs (AMD EPYC, Intel Xeon).", "optB88-vdW single point on a slab, with a search for lower electronic states, 2 runs (76 to 80 atoms): 67 to 71 s each on 16 vCPUs (AMD EPYC).", "RPBE single point on a slab, with a search for lower electronic states, 2 runs (76 to 80 atoms): 65 to 78 s each on 16 vCPUs (AMD EPYC).", "rev-vdW-DF2 force constants of an adsorbate by finite differences in the DFT code (80 atoms): 793 s on 16 vCPUs (Intel Xeon)."]}